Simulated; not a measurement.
{"formula": "PrTm3S6", "space_group": "P2_1/m", "property": "dielectric response", "method": {"name": "r²SCAN perturbation theory, at 0 K", "program": "our DFT code", "known_error": "In our tests against measurements, in r²SCAN, electronic permittivities of main-group and closed-shell compounds were typically 4% too high (65 crystals), and static ones under 20 were 4% off (85, mostly measured at room temperature), but no tested crystal had 4f in the core without being an oxide."}, "notes": ["In our tests on crystals that have gaps under 1.5 eV and no Pb or Bi, the electronic permittivity was up to 40% off.", "The indices and the reflectance, at normal incidence, hold well below the gap and above the vibrations, and the polarisability is by Clausius and Mossotti's relation. A single permittivity is a mean over directions, and the single index and the reflectance follow from the mean electronic permittivity. The principal indices are listed lowest first, and the birefringence is their spread.", "Tensors have x along a and y in the plane of a and b, and a Born tensor is that of the atom at its site's listed position, with a row for each direction of the field. An element's sites are numbered in the structure's order.", "The listed frequencies are harmonic, at Γ and transverse, with each degenerate set given once. Stability away from Γ wasn't calculated.", "The remaining notes are on the crystal's structure and ground state.", "Pr and Tm are calculated as trivalent, with their 4f electrons held in the core, so those moments and levels are left out. Their PAW files are pslibrary's, regenerated with an added f projector that was set by agreement with VASP.", "Tm's empty 4f level may really lie below the conduction band, and narrow the gap.", "The gap in r²SCAN is typically 20 to 30% too narrow, by our tests."], "caution": "Some of these results are doubtful; see the notes after them.", "structure": {"cell": {"a": 10.973, "b": 3.949, "c": 11.239, "beta": 108.91}, "sites": [["Pr", "2e", 0.0505, 0.25, 0.1965], ["Tm", "2e", 0.1616, 0.25, 0.5877], ["Tm", "2e", 0.4436, 0.25, 0.3333], ["Tm", "2e", 0.6792, 0.25, 0.0015], ["S", "2e", 0.121, 0.25, 0.9638], ["S", "2e", 0.3933, 0.25, 0.5571], ["S", "2e", 0.4777, 0.25, 0.1115], ["S", "2e", 0.731, 0.25, 0.7706], ["S", "2e", 0.8009, 0.25, 0.2514], ["S", "2e", 0.9182, 0.25, 0.5914]], "relaxed_in": "r²SCAN", "starting_structure": "a calculated one from the Materials Project"}, "values": {"static_permittivity": 15.3, "electronic_permittivity": 6.34, "ionic_permittivity": 8.97, "refractive_index": 2.52, "principal_refractive_indices": [2.494, 2.527, 2.53], "birefringence": 0.037, "reflectance_below_the_gap": 0.186, "electronic_polarisability_Å3_per_formula_unit": 35.2, "static_permittivity_tensor": [[14.2, 0, 0.2], [0, 16.6, 0], [0.2, 0, 15.1]], "electronic_permittivity_tensor": [[6.23, 0, -0.05], [0, 6.39, 0], [-0.05, 0, 6.39]], "born_charges_e": [{"site": "Pr", "mean": 3.89, "tensor": [[3.77, 0, -0.14], [0, 4.01, 0], [-0.32, 0, 3.88]]}, {"site": "Tm1", "mean": 3.86, "tensor": [[3.82, 0, -0.28], [0, 4.29, 0], [-0.09, 0, 3.49]]}, {"site": "Tm2", "mean": 3.92, "tensor": [[3.08, 0, 0.33], [0, 4.16, 0], [0.11, 0, 4.51]]}, {"site": "Tm3", "mean": 3.73, "tensor": [[3.89, 0, 0.08], [0, 3.62, 0], [0.38, 0, 3.7]]}, {"site": "S1", "mean": -2.53, "tensor": [[-2.33, 0, -0.32], [0, -2.96, 0], [-0.34, 0, -2.3]]}, {"site": "S2", "mean": -2.67, "tensor": [[-3.16, 0, -0.04], [0, -2.37, 0], [0, 0, -2.47]]}, {"site": "S3", "mean": -2.46, "tensor": [[-2.56, 0, 0.41], [0, -2.29, 0], [0.23, 0, -2.54]]}, {"site": "S4", "mean": -2.61, "tensor": [[-2.74, 0, -0.44], [0, -3.01, 0], [-0.23, 0, -2.08]]}, {"site": "S5", "mean": -2.53, "tensor": [[-1.84, 0, 0.21], [0, -2.55, 0], [0.24, 0, -3.21]]}, {"site": "S6", "mean": -2.6, "tensor": [[-1.92, 0, 0.18], [0, -2.9, 0], [0.03, 0, -2.97]]}], "infrared_active_frequencies_cm-1": [44, 59, 65, 70, 79, 98, 118, 127, 135, 179, 182, 189, 192, 206, 206, 210, 222, 227, 232, 235, 252, 252, 282, 289, 300, 310, 336], "permittivity_that_each_adds": [0.0, 0.0, 0.03, 0.01, 0.01, 0.02, 0.13, 0.01, 0.06, 1.35, 1.41, 2.44, 0.69, 0.06, 0.41, 0.91, 0.1, 0.56, 0.0, 0.44, 0.08, 0.09, 0.01, 0.01, 0.01, 0.06, 0.07], "other_optical_frequencies_cm-1": [62, 62, 67, 70, 72, 82, 83, 101, 113, 126, 128, 151, 177, 199, 204, 216, 218, 223, 223, 229, 239, 248, 250, 253, 257, 269, 296, 306, 338, 348], "highest_polar_longitudinal_frequency_cm-1": 352}, "ground_state": {"method": "r²SCAN", "program": "our DFT code", "energy_above_hull_meV_per_atom": 0, "magnetic_order_without_4f_moments": "none"}, "notes_on_the_results": {"notes": ["The least direct gap is only 1.31 eV in r²SCAN, whose gaps are usually too narrow, so the electronic permittivity and the figures that grow with it may be too large. In our tests r²SCAN's ε∞ was 7% above measurement in GaAs, but 29% in Cu₂O, whose band edge has d states.", "Of the 8.97 that the ions add to the mean permittivity, 2.44 comes from the vibration at 189 cm⁻¹ (kinetic energy 82% S), 1.41 from that at 182 cm⁻¹ (81% S and 12% Pr) and 1.35 from that at 179 cm⁻¹ (81% S and 12% Tm). The lowest vibration that adds 0.1 or more is at 118 cm⁻¹ (80% Tm and 11% Pr), and adds 0.13. The polar vibrations' mean frequency, weighted by what each adds and taken over inverse squares, is 192 cm⁻¹. That leaves out those under 118 cm⁻¹, which together add only 0.08.", "The lowest optical vibration's kinetic energy is 80% Tm and 17% S, and the highest one's 95% S.", "The structure's symmetry forbids piezoelectricity."]}, "run_times": {"this_property": ["Our DFT code, r²SCAN DFPT Γ-point phonons, permittivity and Born charges with their ground state (20 atoms, 48 k-points, 336-point k-mesh for the field's response in a reduced basis): 25 min on 16 vCPUs (AMD EPYC)."]}}